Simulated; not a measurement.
{"property": "core-level binding energies and their shifts (XPS)", "surface": "bare TiN(100)", "species": "What this step leaves on the surface.", "step": "Dissociative adsorption, on bare TiN(100): SiH₂I₂ dissociates at its bond to I", "equation": "SiH₂I₂ → SiH₂I* + I*", "notation": "A star marks what is bound to the surface.", "molecules": ["SiH₂I₂, diiodosilane"], "structure_from": "r²SCAN+rVV10 in our DFT code relaxed it, after a search with a learned potential. In that functional the step's energy is -2.54 eV, where a negative one is downhill. That doesn't show that the step occurs, and the product may have lower forms.", "series": ["Core levels after a step on several surfaces: SiH₂I₂ dissociates at its bond to I, changing the surface", "Core levels after a step on bare TiN(100): SiH₂L₂ dissociates at its bond to L, changing the ligand L"], "slab": "The slab was cut from the bulk crystal, with 4 atomic layers. The lowest 2 are held at the bulk's places. Here its cell has 52 Ti, 52 N, Si, 2 H and 2 I in all, on 1.16 nm², which makes 0.86 of the added species per nm².", "definition": "A binding energy is the energy that takes one electron out of that atom's core shell, with the other electrons relaxed and the nuclei held, as in the main line of an X-ray photoelectron spectrum (XPS). It counts from the Fermi level. For a shift from a gas, the clean face's work function is added. A shift is this line less the other, so that a positive one is a higher binding energy. Its initial-state part is the change in the depth of the shell's Kohn–Sham level without a hole, and its final-state part is the rest, which is negative where the hole is better screened. Satellites, multiplets and vibrations are left out.", "method": "Plane-wave PAW DFT in VASP 6.6.1, in r²SCAN, RPBE and PBEsol, all on that one structure, with a cutoff of 450 eV, real-space projectors, Gaussian smearing of 0.15 eV, a Γ-centred 3×3 mesh, and the Coulomb kernel cut off across the vacuum. The PAW files are Ti_sv, N_GW, Si_GW, H and I. Each energy is the difference of two self-consistent total energies, with and without the hole (ΔSCF). The hole is spherical and has no spin, and the rest of the core is frozen. The runs have no spin. The electron goes to the Fermi level. Our own classical correction, for a charge and its mirror image with the calculated dipole, takes out the repulsion of the hole's periodic images. Charges are Bader's, from critic2, and count the hole's own. They're only a rough guide to a shift, since a hole makes its atom's basin swell, and the border between two atoms of one element moves easily. So a species' gain of Bader electrons overstates what the hole draws from the slab, most of all where its atom is bonded to the surface. A bond here is a distance within about 0.4 Å of the sum of two covalent radii. For H that is 0.3 Å, so a line's fragment may be named without an H that bridges to the surface.", "scale": "The calculation gives only differences, so each functional is made to match one measured line of each element, which no shift depends on: Si 2p3/2 at 107.1 eV in SiH4 gas (our estimate from the 107.3 eV that Ozaki et al., 2016 give for Si 2p, which we take for the doublet's centre); I 3d5/2 at 627.56 eV in HI gas (as given by Beach, 1985); Ti 2p3/2 at 453.8 eV from the Fermi level in titanium (as given by the X-Ray Data Booklet); N 1s at 405.52 eV in NH3 gas (as given by Jana and Herbert, 2023).", "known_errors": "Our lab check was on faces of metals, clean and with atoms or small molecules. r²SCAN missed 19 measured shifts of the substrate's own top atoms by 0.07 eV on average, or 20% of their mean size (RPBE by 0.06 eV and PBEsol by 0.06 eV), and by 0.1 at most, and had the right sign in 15 of the 15 of 0.2 eV or more. It missed 34 binding energies by 0.20 eV on average, or 0.05% (RPBE by 0.26 eV and PBEsol by 0.27 eV), and by 0.7 at most. In a change of those from one species or surface to another it missed by 0.29 eV, or 23% of the changes' mean size. That met our own marks. It had no case like this one, with such a species on this sort of substrate, so these values' errors may be larger. The scale of Ti is set in a metallic crystal, and carries over to other materials less well. On such scales r²SCAN's binding energies of gases were off from measurements by -0.1 to +0.1 eV for Sn, -1.2 to -0.3 eV for Ti, -1.1 to -0.3 eV for Cr, +0.3 to +0.4 eV for Fe and +0.2 to +0.9 eV for Co (at most 0.3%), and no other element was tested. A distance between such a line and another element's has that error too, and shifts between like compounds should be surer. On the molecules by which we chose the PAW files, r²SCAN's shifts differed on average from those of all-electron PySCF, whose whole core relaxes, by 0.18 eV for Si (7%; 6 molecules; 0.11 eV in the final-state part alone), 0.05 eV for I (1%; 3 molecules; 0.32 eV in the final-state part alone), 0.09 eV for Ti (3%; 3 molecules; 0.10 eV in the final-state part alone) and 0.04 eV for N (1%; 8 molecules; 0.02 eV in the final-state part alone). In tests on Al, Cu or Ru, a line moved by 0.02 eV on average and 0.07 at most with the holes twice as far apart, at the same coverage (6 holes, in PBEsol); by 0.01 eV on average and 0.02 at most with a finer k-mesh (6 holes, in PBEsol); by 0.04 eV on average and 0.14 at most with a cutoff of 600 eV and exact projectors (6 holes, in r²SCAN). At the top of a tall species the holes' distance moved one by 0.11 eV. No thicker slab of a metal was tested. No shift of a surface species from a free molecule was checked against measurements, and such a one also has the error of the face's vacuum level. The lines are for this coverage, and include the field of the species in the other cells. In three PBEsol tests outside metals, a quarter of the coverage moved a line by 0.14 to 0.37 eV, or 14 to 27% of the species' change to the vacuum level. A line also depends on its structure: bonds 0.02 Å shorter moved one molecule's Hf 4f by 0.22 eV.", "doubts_on_the_structure": ["The program warned of the electronic state or energy of the path's end (density in vacuum)."], "substrate": {"about": "Its own lines are of a hole in a supercell of 128 atoms of the bulk crystal, at the slab's calculated lattice. The scales' crystals have lattices of their own, so even a pure metal's line can differ a little from the one that sets its scale.", "binding_energy_eV": {"Ti 2p3/2": {"r²SCAN": 454.73, "RPBE": 454.75, "PBEsol": 454.76}, "N 1s": {"r²SCAN": 397.22, "RPBE": 397.22, "PBEsol": 397.43}}, "clean_face's_work_function_eV": {"r²SCAN": 2.71, "RPBE": 2.63, "PBEsol": 2.91}, "work_function_with_the_species_in_r²SCAN_eV": 4.37}, "lines": [{"line": "Si 2p3/2", "atom": "Si1", "which_is": "Si in H2ISi, bonded to 2 H and I, and to Ti of the surface", "atoms_like_it_with_itself": 1, "bond_lengths_ang": {"H": [1.49, 1.55], "I": [2.62], "surface Ti": [2.64]}, "height_over_the_clean_face's_outermost_heavy_atom_ang": 2.4, "binding_energy_eV": {"r²SCAN": 100.17, "RPBE": 100.14, "PBEsol": 100.18}, "shifts": [{"from": "free SiH2I2's Si bonded to 2 H and 2 I", "eV": {"r²SCAN": -5.15, "RPBE": -5.08, "PBEsol": -4.89}, "initial-state_part_in_r²SCAN_eV": -2.76, "final-state_part_in_r²SCAN_eV": -2.39}], "in_r²SCAN": {"bader_charge_without_and_with_the_hole_e": [1.32, 0.59], "species'_gain_of_bader_electrons_with_the_hole": 0.8, "correction_for_the_hole's_images_already_included_eV": -0.01}}, {"line": "I 3d5/2", "atom": "I2", "which_is": "I, bonded to Ti of the surface", "atoms_like_it_with_itself": 1, "bond_lengths_ang": {"surface Ti": [2.78]}, "height_over_the_clean_face's_outermost_heavy_atom_ang": 2.8, "binding_energy_eV": {"r²SCAN": 619.01, "RPBE": 619.03, "PBEsol": 618.99}, "shifts": [{"from": "free SiH2I2's I bonded to Si", "eV": {"r²SCAN": -4.93, "RPBE": -4.94, "PBEsol": -4.75}, "initial-state_part_in_r²SCAN_eV": -2.72, "final-state_part_in_r²SCAN_eV": -2.21}], "in_r²SCAN": {"bader_charge_without_and_with_the_hole_e": [-0.63, 0.0], "species'_gain_of_bader_electrons_with_the_hole": 0.46, "correction_for_the_hole's_images_already_included_eV": -0.07}}, {"line": "I 3d5/2", "atom": "I3", "which_is": "I in H2ISi, bonded to Si, and to Ti of the surface", "atoms_like_it_with_itself": 1, "bond_lengths_ang": {"Si": [2.62], "surface Ti": [3.01]}, "height_over_the_clean_face's_outermost_heavy_atom_ang": 2.9, "binding_energy_eV": {"r²SCAN": 620.25, "RPBE": 620.22, "PBEsol": 620.16}, "shifts": [{"from": "free SiH2I2's I bonded to Si", "eV": {"r²SCAN": -3.68, "RPBE": -3.75, "PBEsol": -3.58}, "initial-state_part_in_r²SCAN_eV": -1.48, "final-state_part_in_r²SCAN_eV": -2.2}], "in_r²SCAN": {"bader_charge_without_and_with_the_hole_e": [-0.56, 0.0], "species'_gain_of_bader_electrons_with_the_hole": 0.55, "correction_for_the_hole's_images_already_included_eV": -0.05}}, {"line": "Ti 2p3/2", "atom": "Ti4", "which_is": "surface Ti bonded to 5 N, and to I of the species", "atoms_like_it_with_itself": 2, "bond_lengths_ang": {"N": [2.07, 2.11, 2.12, 2.12, 2.13], "species I": [3.01]}, "height_over_the_clean_face's_outermost_heavy_atom_ang": -0.1, "binding_energy_eV": {"r²SCAN": 454.94, "RPBE": 454.92, "PBEsol": 454.92}, "shifts": [{"from": "the substrate's own line", "eV": {"r²SCAN": 0.21, "RPBE": 0.17, "PBEsol": 0.17}, "initial-state_part_in_r²SCAN_eV": 0.32, "final-state_part_in_r²SCAN_eV": -0.11}], "in_r²SCAN": {"bader_charge_without_and_with_the_hole_e": [1.85, 1.47], "range_of_the_like_atoms'_initial-state_shifts_from_this_one_eV": [0.0, 0.13], "correction_for_the_hole's_images_already_included_eV": 0.0}}, {"line": "Ti 2p3/2", "atom": "Ti5", "which_is": "surface Ti bonded to 5 N, and to Si of the species", "atoms_like_it_with_itself": 1, "bond_lengths_ang": {"N": [2.09, 2.11, 2.12, 2.12, 2.16], "species Si": [2.64]}, "height_over_the_clean_face's_outermost_heavy_atom_ang": 0.0, "binding_energy_eV": {"r²SCAN": 454.85, "RPBE": 454.82, "PBEsol": 454.8}, "shifts": [{"from": "the substrate's own line", "eV": {"r²SCAN": 0.13, "RPBE": 0.06, "PBEsol": 0.04}, "initial-state_part_in_r²SCAN_eV": 0.11, "final-state_part_in_r²SCAN_eV": 0.02}], "in_r²SCAN": {"bader_charge_without_and_with_the_hole_e": [1.81, 1.42], "correction_for_the_hole's_images_already_included_eV": 0.0}}], "agreement_of_the_functionals": {"shifts_whose_sign_they_agree_on": 4, "shifts_whose_sign_they_disagree_on": 0, "other_shifts_within_0.1_eV_of_zero_in_one_or_more": 1, "their_mean_span": "0.15 eV, or 5% of the shifts' mean size"}, "clean_face's_top_atoms'_binding_energies_in_r²SCAN_eV": ["Ti bonded to 5 N, 0.2 Å deep: 454.80", "Ti bonded to 6 N, 2.2 Å deep: 454.55"], "structure": {"about": "In Å, with z along the outward normal. The atoms with lines are numbered, and the rest of the species and the slab's nearest atoms follow.", "cell_ang": [[10.77, 0.0, 0.0], [0.0, 10.77, 0.0], [0.0, 0.0, 21.0]], "atoms": ["Si1 0.00 0.00 0.00", "I2 1.82 -3.38 0.40", "I3 -1.83 1.80 0.51", "Ti4 -1.74 2.36 -2.45", "Ti5 0.78 0.70 -2.42", "H -0.92 -1.22 -0.26", "H 0.41 -0.26 1.41", "N -1.74 2.36 -4.52", "N 2.83 1.12 -2.39", "N 0.75 0.70 -4.53", "N -1.34 0.29 -2.49", "N -3.83 1.95 -2.43", "N -2.16 4.44 -2.39", "N 0.34 2.78 -2.40", "N 1.17 -1.38 -2.46", "Ti -0.91 -1.77 -2.47", "Ti 1.58 -3.44 -2.37", "Ti 2.80 1.11 -4.55", "Ti -3.79 1.95 -4.54", "Ti -2.15 4.42 -4.54", "Ti 0.32 2.76 -4.53", "Ti -1.30 0.30 -4.54", "Ti 2.40 3.19 -2.53", "Ti 3.24 -0.97 -2.52", "Ti 1.15 -1.37 -4.54", "Ti -4.23 4.02 -2.53", "Ti -3.41 -0.12 -2.53", "Ti -0.08 4.85 -2.52", "N -2.99 -2.19 -2.39", "N -0.50 6.91 -2.41", "N 3.67 -3.02 -2.46"]}, "run_times": ["the ground state of a slab in VASP, in PBEsol and then RPBE and then r²SCAN (109 atoms): 2,105 s on 16 vCPUs (AMD EPYC).", "a core hole of a slab in VASP, in PBEsol and then RPBE and then r²SCAN, 5 runs (109 atoms): 3,154 to 5,342 s each on 16 vCPUs (AMD EPYC)."]}